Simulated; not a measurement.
{"formula": "Sc3Pu(BO3)4", "space_group": "C2", "property": "effective masses", "method": {"name": "r²SCAN without spin–orbit coupling or phonons, as the bare bands' conductivity masses, averaged over each edge's carriers at 300 K", "program": "The DFT code and BoltzTraP2 26.3.1"}, "notes": ["A carrier's mass is the harmonic mean over directions.", "The distance to the next band is the least at one k-point, among the states within 0.1 eV of the edge.", "A density-of-states mass is that of one band with both spins which would hold as many carriers.", "The moments are held in their order, which a real crystal may have lost at 300 K. Another order, even of nearly the same energy, can halve or double a heavy mass.", "Values are capped at 50 mₑ. A heavier mass is only rough, and the interpolation's noise can make it far too light.", "In reality an actinide's 5f bands are much changed by spin–orbit coupling and by correlation, which are left out, so the figures for any edge that is made of them are only a rough guide.", "Coordinates of k are in the reciprocal axes of the conventional cell.", "The remaining notes are on the crystal's structure and ground state.", "A partly filled 5f shell has several states in r²SCAN, and a calculation can end in one that is up to 0.1 eV per atom above the lowest, with another gap and another ranking of the magnetic orders. An order of the 5f electrons can distort a crystal far more here than it really does: in our tests it strained a cubic one by 3.5%.", "r²SCAN puts the filled 5f levels of plutonium too high and the empty ones too low, so the real gap may be much wider than r²SCAN's, as it was by 1.5 to 2 eV in our tests of three dioxides.", "With spin–orbit coupling a gap in r²SCAN is usually too narrow, so it needn't be nearer the real one than the gap without.", "r²SCAN can choose the wrong magnetic order, or give one to a crystal that really has none."], "caution": "Some of these results are doubtful; see the notes after them.", "structure": {"cell": {"a": 7.909, "b": 9.655, "c": 6.254, "beta": 113.03}, "sites": [["Sc", "2a", 0, 0, 0], ["Sc", "4c", 0.2212, 0.3278, 0.5346], ["Pu", "2a", 0, 0.5802, 0], ["B", "2b", 0, 0.0492, 0.5], ["B", "2b", 0, 0.601, 0.5], ["B", "4c", 0.2242, 0.2783, 0.0492], ["O", "2b", 0, 0.1918, 0.5], ["O", "2b", 0, 0.4591, 0.5], ["O", "4c", 0.0698, 0.9786, 0.3613], ["O", "4c", 0.0921, 0.6681, 0.3856], ["O", "4c", 0.1709, 0.3629, 0.1872], ["O", "4c", 0.1934, 0.8322, 0.091], ["O", "4c", 0.2123, 0.1357, 0.0486]], "relaxed_in": "r²SCAN", "starting_structure": "a calculated one from the Alexandria database"}, "values": {"electron_mass_mₑ": "over 50", "electron_masses_by_direction_mₑ": {"at 7° from c": "over 50", "along b": "over 50", "at 7° from the normal to the bc plane": "over 50"}, "electron_density_of_states_mass_mₑ": 22, "effective_density_of_conduction_states_at_300_K_per_cm3": 2.6e+21, "conduction_bottom_at": "near k = (0.45, 0, −0.34)", "distance_to_the_next_conduction_band_of_its_spin_eV": 0.21, "distance_to_the_conduction_bottom_of_the_other_spin_eV": 1.58, "hole_mass_mₑ": "over 50", "hole_masses_by_direction_mₑ": {"at 6° from c": "over 50", "along b": "over 50", "at 6° from the normal to the bc plane": "over 50"}, "hole_density_of_states_mass_mₑ": 19, "effective_density_of_valence_states_at_300_K_per_cm3": 2.1e+21, "valence_top_at": "zone-boundary point k = (1, 0, −0.5)", "distance_to_the_next_valence_band_of_its_spin_eV": 0.14, "distance_to_the_valence_top_of_the_other_spin_eV": 2.34}, "ground_state": {"method": "r²SCAN", "program": "dft", "energy_above_hull_meV_per_atom": 6, "magnetic_order": "ferromagnetic", "kind_of_order_is_decided_in_this_method": false}, "notes_on_the_results": {"notes": ["The conduction band comes within 0.02 eV of its bottom at the zone-boundary point k = (1, 0, −0.5) too.", "Electrons, whose edge lies at a point near k = (0.45, 0, −0.34): 93 mₑ at 7° from c, 260 along b and 400 at 7° from the normal to the bc plane, with a harmonic mean of 180. Their band comes within 0.02 eV of that edge at the zone-boundary point k = (1, 0, −0.5), where the gap counts as direct. Their density-of-states mass, that of one band with both spins which would hold as many carriers as all their valleys do, is 22.0 mₑ. At the edge's own wavevector, the next band of its spin lies 0.24 eV higher. Among the states within 0.1 eV of the edge, that vertical distance falls to about 0.21 eV. The other spin's edge lies about 1.58 eV higher.", "Holes, whose edge lies at the zone-boundary point k = (1, 0, −0.5): 66 mₑ at 6° from c, 88 along b and 190 at 6° from the normal to the bc plane, with a harmonic mean of 95. Their density-of-states mass, that of one band with both spins which would hold as many carriers as all their valleys do, is 19.4 mₑ. At the edge's own wavevector, the next band of its spin lies 0.23 eV lower. Among the states within 0.1 eV of the edge, that vertical distance falls to about 0.14 eV. The other spin's edge lies about 2.34 eV lower.", "The gap of these bands, 0.96 eV, is well under HSE06's, 3.60, so their edges may be other states than the real ones, or have other shapes.", "The remaining notes are on the crystal's structure and ground state.", "The crystal's relaxation began in space group R32 with 20 atoms in the primitive cell, and didn't keep that symmetry.", "The ground state's moments on plutonium are the spins alone, without the orbital moments that spin–orbit coupling brings. The real moments on plutonium, and their order, may be quite different, or they may vanish.", "The magnetic order is undecided, since the lowest states are too close to rank with confidence."], "on_the_method": {"known_error": "We have no test on magnets or on bands as narrow as its electrons' and holes', whose masses depend strongly on the functional, and whose real carriers often hop as small polarons."}}, "run_times": {"this_property": ["r²SCAN single point with band energies, 5 runs (20 atoms, 192 k-points, spin-polarised): from 4.5 min (bands at 2 k-points) to 7.5 min (bands at 320 k-points) on 16 vCPUs (Intel Xeon), summing to 30 min.", "BoltzTraP2, band interpolation and Boltzmann transport (20 atoms, 4 bands, 88 irreducible k-points): 2 s on 4 vCPUs (AMD EPYC).", "Together these used 8.0 vCPU-hours."]}}